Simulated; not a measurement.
{"formula": "HfNbMoIr", "space_group": "F-43m", "property": "Bader charges", "method": {"name": "r²SCAN, with Bader's analysis of the density", "program": "our DFT code", "known_error": "In our tests on over 100 crystals, our DFT code's and VASP's mean charges of an element differed by 0.01 e in the median, and by about 0.3 e at most, in perchlorates, where our DFT code's match a calculation with all the electrons."}, "notes": ["A Bader charge is not an oxidation state: in a salt it's usually smaller, and in an alloy it also counts how the atoms share the space.", "Our own script averages the atoms' charges, and gives any maximum of the density on a bond between two like atoms of a non-metal or metalloid to those atoms.", "Electrons between the atoms, as in an electride, count as an atom's unless the density has a maximum there.", "The values leave out spin–orbit coupling."], "structure": {"cell": {"a": 6.46}, "sites": [["Hf", "4a", 0, 0, 0], ["Nb", "4b", 0.5, 0.5, 0.5], ["Mo", "4c", 0.25, 0.25, 0.25], ["Ir", "4d", 0.75, 0.75, 0.75]], "relaxed_in": "r²SCAN", "starting_structure": "a calculated one from the Alexandria database"}, "values": {"mean_charges_e": {"Hf": 1.52, "Nb": 1.08, "Mo": -0.52, "Ir": -2.08}, "mean_basin_volumes_Å3": {"Hf": 12.6, "Nb": 13.8, "Mo": 18.1, "Ir": 23.0}}, "ground_state": {"method": "r²SCAN", "program": "our DFT code", "energy_above_hull_meV_per_atom": 42, "magnetic_order": "none"}, "run_times": {"this_property": ["Our DFT code, r²SCAN single point with Bader charges (4 atoms, 15×15×15 k-mesh): 15 s on 4 vCPUs (AMD EPYC)."]}}